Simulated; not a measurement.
{"formula": "Ba5Y8Mn4O21", "space_group": "I4/m", "property": "refractive index and optical absorption", "method": {"name": "r²SCAN+U by independent particles, moved to HSE06's gap, without excitons, local fields, phonons or spin–orbit coupling", "program": "dft", "known_error": "We have no test on magnets, and in our tests on 54 other crystals with direct gaps over 1.2 eV, it missed the refractive index measured below the gap by 3% on average."}, "notes": ["In a magnet one shift for all transitions is crude, and those within an ion's own shell, which colour many such crystals, are missing.", "The onsets share the error of HSE06's gap. In our tests on eight chalcogenides of divalent manganese, HSE06 missed the measured gap by 0.3 eV on average, and was about 1 eV too narrow in the one oxide.", "The remaining notes are on the crystal's structure and ground state.", "In our tests on oxides of divalent Mn or Ni, the gap in r²SCAN with a U was mostly too narrow, by up to 1.8 eV.", "r²SCAN+U can choose the wrong magnetic order, or give one to a crystal that really has none."], "caution": "Some of these results are doubtful; see the notes after them.", "values": {"refractive_index_at_long_wavelengths": 2.0, "electronic_permittivity": 3.99, "refractive_index_at_589_nm": 2.04, "refractive_index_at_589_nm_by_polarisation": {"across c": 2.05, "along c": 2.02}, "birefringence_at_long_wavelengths": 0.025, "birefringence_at_589_nm": 0.029, "abbe_number": 34, "onset_of_direct_absorption_at_1_per_μm_eV": 4.13, "onset_above_band_gap_eV": 0.81, "onset_of_direct_absorption_at_10_per_μm_eV": 5.5, "direct_absorption_at_589_nm_per_μm": 0, "efficiency_of_an_ideal_solar_cell_0.5_μm_thick_by_direct_absorption_percent": 0.4}, "structure": {"cell": {"a": 13.876, "c": 5.751}, "sites": [["Ba", "2a", 0, 0, 0], ["Ba", "8h", 0.139, 0.4657, 0], ["Y", "8h", 0.1696, 0.7519, 0], ["Y", "8h", 0.3582, 0.5889, 0], ["Mn", "8h", 0.0402, 0.2492, 0], ["O", "2b", 0, 0, 0.5], ["O", "8h", 0.038, 0.6269, 0], ["O", "16i", 0.0485, 0.8222, 0.2511], ["O", "16i", 0.1489, 0.2574, 0.2507]], "relaxed_in": "r²SCAN+U (U = 1.7 eV on Mn)", "starting_structure": "a calculated one from the Materials Project"}, "ground_state": {"method": "r²SCAN+U", "program": "dft", "energy_above_hull_meV_per_atom": 0, "magnetic_order": "antiferromagnetic"}, "notes_on_the_results": {"notes": ["Every transition is moved up by 0.93 eV, which makes the least direct gap 3.33 eV, as in HSE06. That is also its band gap.", "The transition across r²SCAN+U's least direct gap is forbidden or nearly so: its Kane energy 2|p|²/m is under 0.01 eV. The first transition at that point whose mean Kane energy is 1 eV or more lies 2.90 eV higher.", "Direct absorption that is under 1 per μm, but can still matter in a thick piece, begins at the least direct gap of 3.33 eV.", "Some polarisation reaches 1 per μm at 3.42 eV, and each has done so by 4.15 eV. But they don't all reach it at once until 4.46 eV. By axis, it is first reached at 4.13 eV across c and 3.42 eV along c.", "The order of its spins splits polarisations that the given structure makes alike, so the spread of the onsets is unsure, and the birefringence may owe something to that order.", "The remaining notes are on the crystal's structure and ground state.", "In rougher runs, whose k-points may differ, another magnetic order has nearly the lowest one's energy, and a gap in r²SCAN+U that is about 0.3 eV narrower."]}, "run_times": {"this_property": ["HSE06 single point with band energies (76 atoms, 6 k-points, bands at 3 k-points, spin-polarised): 4.6 min on 32 vCPUs (AMD EPYC).", "r²SCAN+U single point with independent-particle optics, 2 runs (76 atoms, 48 k-points, spin-polarised): 6.5 min (1 k-point for the optics, 278 empty bands) and 3.5 h (402 empty bands) on 32 vCPUs.", "Together these used 118 vCPU-hours."]}}